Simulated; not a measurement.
{"formula": "Y2Pd6P3", "space_group": "P-62m", "property": "relaxed structure and formation energy", "method": {"name": "r²SCAN", "program": "dft", "known_error": "On compounds other than oxides and halides in our tests, it missed measured formation enthalpies by 0.06 eV per atom and volumes by 1.6% on average. Its competing phases and elements may have used any of our builds. Put on one zero, their energies agreed within 0.13 meV per atom in nine of ten, but about one magnetic run in fifty ended in another state."}, "notes": ["A learned potential took the relaxation's first steps, and DFT finished it. No distortion of lower symmetry was looked for, except any that an order of spins or orbitals brings, so the crystal may be unstable against one.", "The hull is built from a list of measured and predicted phases of these elements, in the same method. Most of those were relaxed by a learned potential and then loosely by DFT, which in a few left the potential's cell as it was.", "In our tests the cohesive energies of 22 transition metals missed by 0.4 eV per atom on average, and a compound carries its elements' errors in proportion.", "The states at the Fermi level are averaged over about 0.1 eV.", "A label such as Pd1 counts that element's sites, in the structure's order.", "The formation energy is relative to hcp Y (ferromagnetic in r²SCAN, unlike the real metal; the moments lower that metal by about 40 meV per Y atom), fcc Pd (ferromagnetic in r²SCAN, unlike the real metal; the moments lower that metal by about 10 meV per Pd atom) and black P (measured enthalpies usually start from red P or else from white P, which lies higher).", "Our list of phases has no other structure of this formula, so none was compared."], "structure": {"cell": {"a": 7.238, "c": 4.134}, "sites": [["Y", "2c", "1/3", "2/3", 0], ["Pd", "3f", 0.2157, 0, 0], ["Pd", "3g", 0.6884, 0, 0.5], ["P", "3g", 0.3669, 0, 0.5]], "relaxed_in": "r²SCAN", "before_relaxation": {"source": "a calculated one from the Alexandria database", "space_group": "P-62m", "cell": {"a": 7.292, "c": 4.147}, "sites": [["Y", "2c", "1/3", "2/3", 0], ["Pd", "3f", 0.2156, 0, 0], ["Pd", "3g", 0.6884, 0, 0.5], ["P", "3g", 0.3678, 0, 0.5]]}}, "values": {"formation_energy_eV_per_atom": -0.969, "energy_above_hull_meV_per_atom": 27, "cohesive_energy_eV_per_atom": 4.88, "band_gap_eV": 0.0, "states_at_fermi_level_per_eV_per_atom": 0.4, "unenhanced_sommerfeld_coefficient_mJ_per_K2_per_mol_of_atoms": 0.95, "density_g_per_cm3": 8.05, "volume_Å3_per_atom": 17.05, "magnetic_order": "none", "dimensions_of_bonding": 3, "is_polar": false, "nearest_neighbours_Å": {"Pd–P": 2.33, "Y–Pd": 2.93}, "neighbours": {"Y": "9 Pd (3 at 2.93 and 6 at 3.24 Å) and 6 P at 3.09 Å [YP₆ trigonal prism]", "Pd1": "2 P at 2.34 Å (124° apart), 6 Pd (2 at 2.70 and 4 at 2.88 Å) and 2 Y at 2.93 Å", "Pd2": "3 P (1 at 2.33 and 2 at 2.48 Å), 4 Pd at 2.88 Å and 4 Y at 3.24 Å [distorted PdP₃ trigonal plane]", "P": "5 Pd (1 at 2.33, 2 at 2.34 and 2 at 2.48 Å) and 4 Y at 3.09 Å"}, "lowest_mixture_of_other_formulas": [{"formula": "YPd4P2", "space_group": "Pnma", "share_of_atoms": 0.398, "formation_energy_eV_per_atom": -0.917, "structure_is_by_analogy": true}, {"formula": "Y3Pd20P6", "space_group": "Fm-3m", "share_of_atoms": 0.33, "formation_energy_eV_per_atom": -0.766, "structure_is_by_analogy": true}, {"formula": "YPdP", "space_group": "P6_3/mmc", "share_of_atoms": 0.273, "formation_energy_eV_per_atom": -1.387, "structure_is_by_analogy": true}], "energy_above_that_mixture_meV_per_atom": 27}, "notes_on_the_results": {"notes": ["Through its 6 P, Y shares faces with 2 Y, edges with 3 Y and 9 Pd, and corners with 6 Y (Y–P–Y 144°) and 12 Pd. Through its 2 P, Pd1 shares edges with 2 Y, and corners with 4 Y and 8 Pd (Pd–P–Pd 73 to 124°). Through its 3 P, Pd2 shares edges with 4 Y, and corners with 4 Y and 12 Pd (Pd–P–Pd 73 to 128°).", "No lower state came from starting with parallel spins."]}, "run_times": {"relaxation_and_ground_state": ["The learned potential PET-MAD, first guess at the structure, which DFT may not use (11 atoms): 10 s on 4 vCPUs (AMD EPYC).", "r²SCAN single point, 5 runs (11 atoms): from 12 s (225 k-points, light settings) to 26 s (588 k-points) on 4 vCPUs (AMD EPYC), summing to 97 s.", "r²SCAN relaxation (11 atoms, 225 k-points, 6 steps): 26 s on 4 vCPUs (AMD EPYC).", "r²SCAN single point with band energies (11 atoms, 360 k-points, bands at 120 k-points): 14 s on 16 vCPUs (AMD EPYC).", "Together these used 13 vCPU-minutes."]}}